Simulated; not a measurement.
{"formula": "K2USb2Se6", "space_group": "C2/m", "property": "magnetic ground state among collinear orders", "method": {"name": "r²SCAN+rVV10", "program": "dft", "known_error": "On compounds of Ce, Yb and the actinides in our tests, it told rightly whether a magnet has a net moment or is an antiferromagnet in 29 of 41, and gave moments to 30 of 43 that have no magnetic order. Its competing phases and elements may have used any of our builds. Put on one zero, their energies agreed within 0.13 meV per atom in nine of ten, but about one magnetic run in fifty ended in another state."}, "notes": ["The moments are spins alone, and a site's is that within a sphere whose radius is about 0.4 of its atom's shortest bond.", "A label such as Se1 counts that element's sites, in the structure's order.", "The values with spin–orbit coupling rest on a further run, with no atom moved and the spins started along c. All the others leave it out. A small change in an actinide's spin doesn't show that the coupling matters little.", "A partly filled 5f shell has several states in r²SCAN, and a calculation can end in one that is up to 0.1 eV per atom above the lowest, with another gap and another ranking of the magnetic orders.", "The moments on uranium are the spins alone, without the orbital moment, which opposes the spin and is usually as large or larger. The real moments on uranium, and their order, may be quite different, or they may vanish.", "r²SCAN puts the filled 5f levels of uranium too high and the empty ones too low, so the real gap may be much wider than r²SCAN's.", "The nearest spins form triangles, whose three spins can't all be opposed. So a non-collinear order, which this search leaves out, may be lower."], "caution": "Some of these results are doubtful; see the notes after them.", "values": {"magnetic_order": "antiferromagnetic", "kind_of_order_is_decided_in_this_method": true, "net_moment_μB_per_formula_unit": 0.0, "site_moments_μB": {"U": [1.97, -1.97], "Se1": [0.04, -0.04]}, "with_spin_orbit": {"sizes_of_spin_moments_μB": {"U": 1.85}}, "without_it_on_the_same_k_points": {"sizes_of_spin_moments_μB": {"U": 1.98}}, "list_of_orders": [{"order": "the ground state's order (spins opposed in all of the U–U pairs at 7.19 Å, half at 7.22 Å and all at 8.07 Å)", "energy_meV_per_magnetic_atom": -1.2}, {"order": "spins opposed in all of the U–U pairs at 7.19 Å, half at 7.22 Å and none at 8.07 Å", "energy_meV_per_magnetic_atom": -1.2}, {"order": "spins opposed in none of the U–U pairs at 7.19 Å, all at 7.22 Å and none at 8.07 Å", "energy_meV_per_magnetic_atom": -1.2}, {"order": "spins opposed in none of the U–U pairs at 7.19 Å, all at 7.22 Å and all at 8.07 Å", "energy_meV_per_magnetic_atom": -1.0}, {"order": "parallel spins", "energy_meV_per_magnetic_atom": 0}]}, "structure": {"cell": {"a": 7.205, "b": 12.511, "c": 8.058, "beta": 107.92}, "sites": [["K", "4g", 0, 0.1682, 0], ["U", "2c", 0, 0, 0.5], ["Sb", "4h", 0, 0.3299, 0.5], ["Se", "4i", 0.2564, 0, 0.2966], ["Se", "8j", 0.2354, 0.1661, 0.705]], "relaxed_in": "r²SCAN+rVV10", "starting_structure": "a calculated one from the Alexandria database"}, "ground_state": {"method": "r²SCAN+rVV10", "program": "dft", "energy_above_hull_meV_per_atom": 10}, "notes_on_the_results": {"notes": ["By their coarse meshes of k-points, the list's energies can be several meV off.", "Spins are opposed in 2/3 of the U–U pairs at 7.21 Å and in all at 8.06 Å. The spins form alternating (1 1 −1) layers, 5.5 Å apart. With its spins parallel, the net moment is 2.00 μB per formula unit, which counts the spin outside the spheres too. The spins lie 7.2 Å or more apart and hardly couple, so they would be paramagnetic at all but the lowest temperatures.", "This is the lowest state found from seven collinear starts. The list's distances and energies, per U, are from rougher runs with fewer k-points, on the structure to which parallel spins first relaxed. With the two compared states relaxed and with the full k-points, this state lies 1.8 meV per U below parallel spins. The list leaves out further states, from 0.0 up.", "Parallel spins gain 10.8 meV per U by a distortion that changes the crystal's symmetry, to which an opposed order led, and the comparison allows for that. Much of that gain may come from another filling of the f orbitals, and not from the atoms' moves.", "In its magnetic order, a distortion shifts atoms by up to 0.02 Å, which is averaged out in the structure that is given. Before that averaging, U has 6 Se (2 at 2.82, 2 at 2.85 and 2 at 2.88 Å).", "The ground state's band edges weren't searched for again with spin–orbit coupling, so its gap with that may be too wide."]}}